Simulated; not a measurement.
{"formula": "ScMnZn4", "space_group": "F-43m", "property": "magnetic ground state among collinear orders", "method": {"name": "r²SCAN", "program": "dft", "known_error": "On metals of V to Ni other than oxides and halides in our tests, it told rightly whether a magnet has a net moment or is an antiferromagnet in 82 of 96, made strong magnets' net moments 14% too large on average, and gave moments to 13 of 22 that have no magnetic order. Its competing phases and elements may have used any of our builds. Put on one zero, their energies agreed within 0.13 meV per atom in nine of ten, but about one magnetic run in fifty ended in another state."}, "notes": ["The moments are spins alone, and a site's is that within a sphere whose radius is about 0.4 of its atom's shortest bond.", "Plain r²SCAN's moments in the antiferromagnetic metals that we tested were about right where the measured ones are large, but 1 to 2 μB too high where those are about 2 μB or less. Plain r²SCAN also gives moments, small or large, to many metals that have no magnetic order."], "caution": "Some of these results are doubtful; see the notes after them.", "values": {"magnetic_order": "antiferromagnetic", "kind_of_order_is_decided_in_this_method": true, "net_moment_μB_per_formula_unit": 0.0, "site_moments_μB": {"Mn": [3.94, -3.94], "Zn": [0.04, -0.04, 0.02, -0.02]}, "list_of_orders": [{"order": "the ground state's order (spins opposed in half of the Mn–Mn pairs at 5.05 Å and all at 7.14 Å)", "energy_meV_per_magnetic_atom": -91}, {"order": "spins opposed in 2/3 of the Mn–Mn pairs at 5.05 Å and 1/3 at 7.14 Å", "energy_meV_per_magnetic_atom": -8.1}, {"order": "parallel spins", "energy_meV_per_magnetic_atom": 0}, {"order": "spins opposed in 2/3 of the Mn–Mn pairs at 5.05 Å and none at 7.14 Å", "energy_meV_per_magnetic_atom": 9.2}]}, "structure": {"cell": {"a": 7.168}, "sites": [["Sc", "4a", 0, 0, 0], ["Mn", "4c", 0.25, 0.25, 0.25], ["Zn", "16e", 0.6249, 0.6249, 0.6249]], "relaxed_in": "r²SCAN", "starting_structure": "a calculated one from the Alexandria database"}, "ground_state": {"method": "r²SCAN", "program": "dft", "energy_above_hull_meV_per_atom": 24}, "notes_on_the_results": {"notes": ["By their coarse meshes of k-points, the list's energies can be several meV off.", "Spins are opposed in half of the Mn–Mn pairs at 5.07 Å and in all at 7.17 Å. The spins form alternating (111) layers, 4.1 Å apart.", "This is the lowest state found from five collinear starts. The list's distances and energies, per Mn, are from rougher runs with fewer k-points, on the structure relaxed from parallel spins. With the two compared states relaxed and with the full k-points, this state lies 94 meV per Mn below parallel spins.", "In its magnetic order, a distortion strains the crystal by up to 0.5% and shifts atoms by up to 0.03 Å, which is averaged out in the structure that is given."]}}